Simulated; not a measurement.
{"formula": "UAu2Sn", "space_group": "I4/mmm", "property": "Bader charges", "method": {"name": "r²SCAN, with Bader's analysis of the density", "program": "our DFT code", "known_error": "In our tests on over 100 crystals, our DFT code's and VASP's mean charges of an element differed by 0.01 e in the median, and by about 0.3 e at most, in perchlorates, where our DFT code's match a calculation with all the electrons."}, "notes": ["A Bader charge is not an oxidation state: in a salt it's usually smaller, and in an alloy it also counts how the atoms share the space.", "Our own script averages the atoms' charges, and gives any maximum of the density on a bond between two like atoms of a non-metal or metalloid to those atoms.", "Electrons between the atoms, as in an electride, count as an atom's unless the density has a maximum there.", "The values leave out spin–orbit coupling.", "The remaining notes are on the crystal's structure and ground state.", "A partly filled 5f shell has several states in r²SCAN, and a calculation can end in one that is up to 0.1 eV per atom above the lowest, with another gap and another ranking of the magnetic orders. In our tests, r²SCAN's volumes for metals with moments on uranium ran from 4% too small to 7% too large. An order of the 5f electrons can distort a crystal far more here than it really does: in our tests it strained a cubic one by 3.5%.", "DFT can miss strong correlation in the 5f bands of uranium, so the real states at the Fermi level may be quite different.", "r²SCAN can give a metal moments that are too large, or that the real one lacks, and can choose the wrong order."], "caution": "The crystal's structure or ground state is in some doubt; see the notes after the results.", "structure": {"cell": {"a": 4.896, "c": 7.413}, "sites": [["U", "2a", 0, 0, 0], ["Au", "4d", 0, 0.5, 0.25], ["Sn", "2b", 0, 0, 0.5]], "relaxed_in": "r²SCAN", "starting_structure": "a measured one from the Crystallography Open Database"}, "values": {"mean_charges_e": {"U": 1.69, "Au": -0.94, "Sn": 0.2}, "mean_basin_volumes_Å3": {"U": 20.2, "Au": 23.5, "Sn": 21.6}}, "ground_state": {"method": "r²SCAN", "program": "our DFT code", "energy_above_hull_meV_per_atom": 0, "magnetic_order": "antiferromagnetic"}, "notes_on_the_results": {"notes": ["The remaining notes are on the crystal's structure and ground state.", "Its volume ends 5% larger than in the measured structure from which it began, which is beyond the usual error.", "The crystal's relaxation began in space group Fm-3m with 4 atoms in the primitive cell, and didn't keep that symmetry.", "The ground state's moments on uranium are the spins alone, without the orbital moments that spin–orbit coupling brings. The real moments on uranium, and their order, may be quite different, and in many such metals they vanish."]}, "run_times": {"this_property": ["Our DFT code, r²SCAN single point with Bader charges (16 atoms, 864 k-points, spin-polarised): 83 s on 16 vCPUs (AMD EPYC)."]}}